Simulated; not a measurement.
{"formula": "Pd3Pb", "space_group": "Pm-3m", "property": "relaxed structure and ground state", "method": {"name": "revPBE", "program": "dft", "in_general": "The crystal is relaxed with density functional theory in a plane-wave PAW code, using revPBE, a GGA functional, with spin. DFT starts from a learned potential's guess (PET-MAD or PET-OMat) where that lies near the starting structure, and from the starting structure too where the guess goes far. A few collinear magnetic orders are tried wherever a moment survives, and the relaxation keeps the starting symmetry unless such an order lowers it. All this is at 0 K, for perfectly ordered crystals, without zero-point energy, spin–orbit coupling, a Hubbard U or long-range dispersion forces."}, "values": {"volume_Å3_per_atom": 17.74, "density_g_per_cm3": 12.32, "formation_energy_eV_per_atom": -0.277, "band_gap_eV": 0.0, "magnetic_order": "none"}, "structure": {"cell": {"a": 4.14}, "sites": [["Pd", "3c", 0, 0.5, 0.5], ["Pb", "1a", 0, 0, 0]], "relaxed_in": "revPBE", "starting_structure": "a measured one from the Crystallography Open Database", "before_relaxation": {"space_group": "Pm-3m", "cell": {"a": 4.014}, "sites": [["Pd", "3c", 0, 0.5, 0.5], ["Pb", "1a", 0, 0, 0]]}}, "measured": ["Measured at an unlisted temperature: a = 4.014 Å (Zeitschrift für Metallkunde 37, 137, 1946; COD 1538795). Cells that old were often given in kX units, and so may be 0.2% too short. The relaxed volume is 9.7% larger."], "notes_on_the_results": {"notes": ["Relaxed Pd₃Pb: space group Pm-3m, 4 atoms in the primitive cell, 17.74 Å³ per atom, 12.32 g/cm³", "Neighbours: Pd has 8 Pd at 2.93 Å and 4 Pb at 2.93 Å [cuboctahedron]. Pb has 12 Pd at 2.93 Å [cuboctahedron].", "Formation energy: −0.277 eV per atom, from fcc Pd (space group Fm-3m, ferromagnetic in revPBE, unlike the real metal) and fcc Pb (space group Fm-3m).", "Magnetism: no moments. No lower state came from starting with parallel spins.", "Band gap (revPBE): none, as the valence and conduction bands overlap, by at least 0.53 eV. The density of states at the Fermi level, averaged over about 0.1 eV, is 0.20 per eV per atom."]}, "run_times": {"this_calculation": ["revPBE single point, 4 runs (4 atoms): from 3 s (128 k-points, spin-polarised) to 3 s (500 k-points, spin-polarised, light settings) on 4 vCPUs (AMD EPYC), summing to 12 s.", "revPBE relaxation, 2 runs (4 atoms): 3 s (9×9×9 k-mesh, 5 steps) and 5 s (3,456 k-points, 2 steps) on 4 vCPUs (AMD EPYC).", "revPBE single point with band energies, 4 runs (4 atoms, 686 k-points): from 3 s (bands at 11 k-points) to 7 s (bands at 344 k-points) on 4 vCPUs (AMD EPYC), summing to 17 s.", "Together these used 2.5 vCPU-minutes."]}}